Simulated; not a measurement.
{"formula": "LaMo3(BO3)4", "space_group": "R32", "property": "relaxed structure and formation energy", "method": {"name": "r²SCAN+U (U = 2.7 eV on Mo)", "program": "our DFT code", "known_error": "On oxides and halides with a U in our tests, it missed measured formation enthalpies by 0.03 eV per atom and volumes by 1% on average. Its competing phases and elements may have used any of our builds. Put on one zero, their energies agreed within 0.13 meV per atom in nine of ten, but about one magnetic run in fifty ended in another state."}, "notes": ["The hull is built from a list of measured and predicted phases of these elements, in the same method. Most of those were relaxed by a learned potential and then loosely by DFT, which in a few left the potential's cell as it was.", "The energies of the metals with a U, and of O₂, F₂ and Cl₂, each have a shift that is fitted to measured formation enthalpies.", "A label such as B1 counts that element's sites, in the structure's order.", "Our list of phases has no other structure of this formula, so none was compared.", "In r²SCAN+U, our DFT code puts Mo₂O₃, of which our lists have no measured sample, 0.2 eV per Mo below a mixture of Mo and MoO₂, with the metal at its fitted energy. VASP, whose U acts on other orbitals, puts it 0.1 eV above. So the energy of a reaction in which trivalent Mo changes its valence is unsure by a few tenths of an eV per Mo, which can bear on the energy above the hull.", "Its gap is called direct or indirect in the zone of the magnetic cell, which is twice as large as the crystal's primitive cell and folds its bands.", "The gap in r²SCAN+U may be too narrow, but a U on Mo or W can also open a gap in a crystal that is really a metal.", "r²SCAN+U can choose the wrong magnetic order, or give one to a crystal that really has none."], "caution": "Some of these results are doubtful; see the notes after them.", "values": {"formation_energy_eV_per_atom": -2.618, "energy_above_hull_meV_per_atom": 27, "band_gap_eV": 3.91, "gap_is_direct": false, "least_direct_gap_eV": 3.94, "density_g_per_cm3": 4.86, "volume_Å3_per_atom": 11.31, "magnetic_order": "antiferromagnetic", "kind_of_order_is_decided_in_this_method": true, "net_moment_μB_per_formula_unit": 0.0, "dimensions_of_bonding": 3, "is_polar": false, "nearest_neighbours_Å": {"B–O": 1.37, "Mo–O": 2.1, "La–O": 2.47}, "neighbours": {"La": "6 O at 2.47 Å [distorted LaO₆ trigonal prism; 6 more O at 3.26 Å]", "Mo": "6 O (2 at 2.10, 2 at 2.14 and 2 at 2.15 Å) [MoO₆ octahedron, angles 79 to 100°]", "B1 and B2": "3 O at 1.37 to 1.39 Å", "O1 and O2": "1 B at 1.37 to 1.39 Å and 2 Mo at 2.14 to 2.15 Å", "O3": "1 B at 1.37 Å, 1 Mo at 2.10 Å (B–O–Mo 131°) and 1 La at 2.47 Å"}, "shortest_distances_of_other_pairs_Å": {"Mo–Mo": 3.31, "La–Mo": 3.95}, "lowest_mixture_of_other_formulas": [{"formula": "MoBO3", "space_group": "R-3c", "share_of_atoms": 0.75, "formation_energy_eV_per_atom": -2.383, "structure_is_by_analogy": true}, {"formula": "LaBO3", "space_group": "Pnma", "share_of_atoms": 0.25, "formation_energy_eV_per_atom": -3.432, "structure_is_from": "the Materials Project"}], "energy_above_that_mixture_meV_per_atom": 27}, "structure": {"cell": {"a": 9.876, "c": 8.031}, "sites": [["La", "3a", 0, 0, 0], ["Mo", "9d", 0.5529, 0, 0], ["B", "3b", 0, 0, 0.5], ["B", "9e", 0.4443, 0, 0.5], ["O", "9e", 0.5847, 0, 0.5], ["O", "9e", 0.8608, 0, 0.5], ["O", "18f", 0.0231, 0.2149, 0.1783]], "relaxed_in": "r²SCAN+U (U = 2.7 eV on Mo)", "before_relaxation": {"source": "a calculated one from the Alexandria database", "space_group": "R32", "cell": {"a": 9.974, "c": 8.207}, "sites": [["La", "3a", 0, 0, 0], ["Mo", "9d", 0.5494, 0, 0], ["B", "3b", 0, 0, 0.5], ["B", "9e", 0.4484, 0, 0.5], ["O", "9e", 0.5884, 0, 0.5], ["O", "9e", 0.8611, 0, 0.5], ["O", "18f", 0.0187, 0.2107, 0.1779]]}}, "notes_on_the_results": {"notes": ["DFT reaches this structure both by itself and after a learned potential has taken the relaxation's first steps. No distortion of lower symmetry was looked for, except any that an order of spins or orbitals brings, so the crystal may be unstable against one.", "Through its 6 O, La shares corners with 6 Mo and 6 B. Through its 6 O, Mo shares edges with 2 Mo, and corners with 2 La and 6 B. Through its 3 O, B1 shares corners with 6 Mo. Through its 3 O, B2 shares corners with 2 La and 4 Mo.", "The formation energy is relative to double hcp La, Mo's fitted energy, α-rhombohedral B and O₂'s fitted energy.", "Occupations of the d shells' natural orbitals, out of 1 for each spin, with U = 2.7 eV on Mo: Mo, majority 0.99 × 2, 0.98, 0.28, 0.27 and minority 0.24 × 2, 0.09, 0.08 × 2.", "A U works against bonds between atoms of Mo or W, and favours moments in their place. In our tests the U stretched the Mo–Mo pairs of four halides 0.6 to 0.7 Å beyond their measured lengths, which r²SCAN alone missed by 0.2 to 0.3. It stretched two other crystals' by 0.2, and left several as they were. In this crystal, atoms of Mo or W have moments, and their polyhedra share edges or faces. Not all such neighbours really bond. But if these do, their moments, their couplings and the gap may be false, and a form with shorter bonds may be more stable. An oxide may also seem much more stable than it is: of 36 with such moments, the U lowered the energy above the hull in 28, and by over 100 meV per atom in 11."]}, "run_times": {"relaxation_and_ground_state": ["The learned potential PET-MAD, first guess at the structure, which DFT may not use (20 atoms): 12 s on 4 vCPUs (AMD EPYC).", "Our DFT code, r²SCAN+U single point, 7 runs (spin-polarised): from 15 s (20 atoms, 4×4×4 k-mesh, light settings) to 27 s (40 atoms, 3×3×3 k-mesh, light settings) on 4 vCPUs (AMD EPYC), summing to 2.4 min.", "Our DFT code, r²SCAN+U single point, 20 runs (spin-polarised): from 10 s (40 atoms, 3×3×3 k-mesh, light settings) to 53 s (40 atoms, 108 k-points) on 16 vCPUs (AMD EPYC), summing to 8.2 min.", "Our DFT code, r²SCAN+U search for the lowest filling of the orbitals (20 atoms, 3×3×3 k-mesh, spin-polarised, light settings): 6.6 min on 4 vCPUs (AMD EPYC).", "Our DFT code, r²SCAN+U relaxation, 2 runs (20 atoms, spin-polarised): 52 s (54 k-points, 6 steps) and 5.1 min (100 k-points, 14 steps) on 16 vCPUs (AMD EPYC).", "Our DFT code, r²SCAN+U relaxation, 11 runs (spin-polarised): from 12 s (20 atoms, 3×3×3 k-mesh, 6 steps) to 43 s (40 atoms, 3×3×3 k-mesh, 8 steps) on 16 vCPUs (AMD EPYC), summing to 4.2 min.", "Our DFT code, r²SCAN+U single point, 5 runs (20 atoms, light settings): from 12 s (54 k-points) to 36 s (54 k-points, spin-polarised) on 4 vCPUs (AMD EPYC), summing to 1.9 min.", "Our DFT code, r²SCAN+U single point, 5 runs (spin-polarised): from 28 s (20 atoms, 6×6×6 k-mesh) to 60 s (40 atoms, 32 k-points, light settings) on 16 vCPUs (AMD EPYC), summing to 3.2 min.", "Our DFT code, r²SCAN+U single point with band energies, 2 runs (40 atoms, 108 k-points, spin-polarised): 59 s (bands at 27 k-points) and 1.9 min (bands at 80 k-points) on 16 vCPUs (AMD EPYC).", "Together these used 7.2 vCPU-hours."]}}